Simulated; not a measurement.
{"formula": "Zr11VO24", "space_group": "P1", "property": "refractive index and optical absorption", "method": {"name": "r²SCAN+U by independent particles, moved to HSE06's gap, without excitons, local fields, phonons or spin–orbit coupling", "program": "dft", "known_error": "We have no test on magnets, and in our tests on 54 other crystals with direct gaps over 1.2 eV, it missed the refractive index measured below the gap by 3% on average."}, "notes": ["In a magnet one shift for all transitions is crude, and those within an ion's own shell, which colour many such crystals, are missing.", "But for a few atoms, the crystal's cell is nearly 3 copies of a smaller one. The smaller cell's bands and phonon branches are folded into this one's zone, so a gap may be direct, or a state or mode lie at Γ, only by that folding.", "The onsets share the error of HSE06's gap. In our tests on seven magnetic oxides of Ti or V, HSE06's gap was 0.9 to 2.2 eV wider than the measured one.", "Coordinates of k are in the reciprocal axes of the conventional cell.", "The remaining notes are on the crystal's structure and ground state.", "r²SCAN+U can choose the wrong magnetic order, or give one to a crystal that really has none.", "A U can give moments to a compound with one d electron that really has none, as it does the metal SrVO₃, and VO₂, whose ions really pair."], "caution": "Some of these results are doubtful; see the notes after them.", "values": {"refractive_index_at_long_wavelengths": 2.09, "electronic_permittivity": 4.38, "refractive_index_at_589_nm": 2.13, "refractive_index_at_589_nm_by_polarisation": {"at 46° from c": 2.09, "at 43° from a": 2.15, "at 28° from b": 2.16}, "birefringence_at_long_wavelengths": 0.062, "birefringence_at_589_nm": 0.067, "abbe_number": 40, "onset_of_direct_absorption_at_1_per_μm_eV": 3.44, "onset_above_band_gap_eV": 0.05, "onset_of_direct_absorption_at_10_per_μm_eV": 6.04, "direct_absorption_at_589_nm_per_μm": 0, "efficiency_of_an_ideal_solar_cell_0.5_μm_thick_by_direct_absorption_percent": 0.4}, "structure": {"cell": {"a": 6.835, "b": 7.241, "c": 9.508, "alpha": 93.46, "beta": 91.55, "gamma": 115.98}, "sites": [["Zr", "1a", 0, 0, 0], ["Zr", "1a", 0.018, 0.5414, 0.9569], ["Zr", "1a", 0.1313, 0.7771, 0.6467], ["Zr", "1a", 0.1634, 0.3158, 0.598], ["Zr", "1a", 0.3201, 0.6625, 0.3342], ["Zr", "1a", 0.3582, 0.2035, 0.291], ["Zr", "1a", 0.4669, 0.429, 0.975], ["Zr", "1a", 0.6535, 0.3269, 0.6701], ["Zr", "1a", 0.6869, 0.8703, 0.6254], ["Zr", "1a", 0.7953, 0.1084, 0.3061], ["Zr", "1a", 0.8327, 0.6515, 0.2664], ["V", "1a", 0.5311, 0.975, 0.9338], ["O", "1a", 0.0234, 0.4744, 0.7224], ["O", "1a", 0.0295, 0.9896, 0.2237], ["O", "1a", 0.0412, 0.0131, 0.6278], ["O", "1a", 0.065, 0.7137, 0.429], ["O", "1a", 0.0928, 0.6071, 0.1691], ["O", "1a", 0.1229, 0.3113, 0.9755], ["O", "1a", 0.1239, 0.3274, 0.3747], ["O", "1a", 0.0898, 0.8176, 0.8684], ["O", "1a", 0.3631, 0.1315, 0.0457], ["O", "1a", 0.3614, 0.6555, 0.5593], ["O", "1a", 0.3997, 0.3849, 0.7626], ["O", "1a", 0.3912, 0.7131, 0.9545], ["O", "1a", 0.4203, 0.2634, 0.5043], ["O", "1a", 0.445, 0.9673, 0.3042], ["O", "1a", 0.4578, 0.9927, 0.7202], ["O", "1a", 0.4576, 0.4971, 0.2078], ["O", "1a", 0.6901, 0.8108, 0.3881], ["O", "1a", 0.6991, 0.3216, 0.8944], ["O", "1a", 0.7341, 0.0522, 0.09], ["O", "1a", 0.7111, 0.3469, 0.2924], ["O", "1a", 0.7621, 0.9533, 0.84], ["O", "1a", 0.7719, 0.632, 0.6382], ["O", "1a", 0.7868, 0.6613, 0.0436], ["O", "1a", 0.7894, 0.1651, 0.5418]], "relaxed_in": "r²SCAN+U (U = 1 eV on V)", "starting_structure": "a calculated one from the Materials Project"}, "ground_state": {"method": "r²SCAN+U", "program": "dft", "energy_above_hull_meV_per_atom": 20, "magnetic_order": "ferromagnetic", "kind_of_order_is_decided_in_this_method": false}, "notes_on_the_results": {"notes": ["Every transition is moved up by 1.64 eV, which makes the least direct gap 3.42 eV, as in HSE06. The band gap in HSE06 is 3.38 eV, and without phonons nothing is absorbed between the two.", "The transition across r²SCAN+U's least direct gap, at a point near k = (0.45, −0.21, 0.1), is forbidden or nearly so: its Kane energy 2|p|²/m is under 0.01 eV. No transition at that point up to 3.0 eV higher has a mean Kane energy of 1 eV.", "Some polarisation reaches 1 per μm at 3.42 eV, but from 3.52 to 4.50 eV none does, and only at 4.76 eV do they all. The first polarisation lies at 29° from a and the last at 37° from b, 31° apart. In between, the strongest absorption falls back to 0.00 per μm, at 3.78 eV.", "A weaker band lies below the main absorption, and the onset at 1 per μm may be either's.", "The remaining notes are on the crystal's structure and ground state.", "The magnetic order is undecided, since the lowest states are too close to rank with confidence."]}, "run_times": {"this_property": ["HSE06 single point with band energies (36 atoms, 18 k-points, bands at 2 k-points, spin-polarised): 3.2 min on 16 vCPUs (AMD EPYC).", "r²SCAN+U single point with independent-particle optics, 2 runs (36 atoms, 100 k-points, spin-polarised): 4.0 min (1 k-point for the optics, 109 empty bands) and 42 min (156 empty bands) on 16 vCPUs (AMD EPYC).", "Together these used 13 vCPU-hours."]}}